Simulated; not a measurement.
{"formula": "CePt2B", "space_group": "P6_222", "property": "magnetic moments under pressure", "method": {"name": "r²SCAN, from cells of slightly less and more volume with the shape and atoms relaxed, at 0 K", "program": "dft", "known_error": "In our tests of r²SCAN on three strongly magnetic metals, the net moment's fall with pressure was within 12% of the measured one in two of them, but three times too small in YFe₂, and in 29 crystals whose d ln m/d ln V was 1 or more, another meta-GGA found no magnetic order in half, and typically differed by a factor of two in the rest."}, "notes": ["The values leave out spin–orbit coupling.", "The remaining notes are on the crystal's structure and ground state.", "r²SCAN leaves the 4f electron of trivalent Ce at the Fermi level, which can make an insulator a metal. A partly filled 4f shell has several states in r²SCAN, and a calculation can end in one that is up to 0.1 eV per atom above the lowest.", "r²SCAN can give a metal moments that are too large, or that the real one lacks, and can choose the wrong order."], "caution": "Some of these results are doubtful; see the notes after them.", "values": {"log_moment_slope_with_log_volume": 0.52, "hydrostatic_bulk_modulus_GPa": 143}, "structure": {"cell": {"a": 5.481, "c": 7.972}, "sites": [["Ce", "3c", 0.5, 0, 0], ["Pt", "6i", 0.1533, 0.3066, 0], ["B", "3d", 0.5, 0, 0.5]], "relaxed_in": "r²SCAN", "starting_structure": "a measured one from the Crystallography Open Database"}, "ground_state": {"method": "r²SCAN", "program": "dft", "energy_above_hull_meV_per_atom": 0, "magnetic_order": "ferromagnetic", "kind_of_order_is_decided_in_this_method": false}, "notes_on_the_results": {"notes": ["With 2% less and more volume (steps of 0.02 in ln V), and the shape and atoms relaxed, in the same magnetic order, the pressure changes by +3.02 and −2.70 GPa, which is a bulk modulus of 143 GPa. Each 1% of volume changes a by 0.27% and c by 0.45%.", "The integral of the spin density's size, which is 0.27 μB per atom, changes by −1.10% when squeezed and by +0.99% when stretched, so d ln m/d ln V is 0.52. The net moment changes by −0.009 and +0.008 μB per formula unit.", "Its elastic constants didn't settle whether the structure is mechanically stable, and these results are for it with its symmetry kept.", "The remaining notes are on the crystal's structure and ground state.", "The magnetic order is undecided, since the lowest states are too close to rank with confidence.", "The magnetic order is in doubt, since the runs that ranked the orders may have filled the orbitals differently.", "Spin–orbit coupling takes the ground state's density of states at the Fermi level from 0.36 to 0.04 per eV per atom."]}, "run_times": {"this_property": ["r²SCAN relaxation in a fixed cell, 11 runs (12 atoms, 567 k-points, spin-polarised): from 2.4 min to 6.4 min (both of those: 2 steps) on 16 vCPUs (AMD EPYC), summing to 44 min."]}}